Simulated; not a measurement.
{"reaction": "Fe(dmamp)3 → Fe(dmamp)2 + dmamp", "what": "Loss of dmamp from tris(1-dimethylamino-2-methyl-2-propoxo)iron as a radical, in the gas", "ligands": {"dmamp": "1-dimethylamino-2-methyl-2-propoxo"}, "about": "Each species is calculated as one uncharged molecule in vacuum, in its lowest form found, whatever its form in a real solid, liquid or vapour. Molecules are chosen to fill series, and some have never been made.", "series": ["Loss of dmamp from M(dmamp)3 as a radical, in the gas", "Loss of X from FeX3 as a radical, in the gas"], "method": {"program": "The DFT code, in Gaussian basis sets, with all electrons and scalar relativity (X2C).", "structures": "Shapes, conformers and spins were searched with the learned potential OrbMol-v2. The lowest few of each spin were then relaxed in PBE0-D3(BJ), which also gave the harmonic vibrations. That used x2c-TZVPPall on C and H, and the energies' basis on other atoms.", "energies": "Single points on those structures, each with a search for lower electronic states, in x2c-TZVPPall (quadruple zeta from K on) with added diffuse functions, and with no counterpoise correction. Open shells are unrestricted, and so is a singlet where that lowers it. Each species has the spin that is lowest in ωB97M-V, which is the main method. ωB97M(2) is a double hybrid. Its second-order term can fail badly for a partly filled d shell, above all in the first row.", "thermal_terms": "An ideal gas at 1 bar, of rigid rotors with PBE0-D3(BJ)'s unscaled harmonic vibrations. The entropy of modes under about 100 cm⁻¹ is damped by Grimme's formula. Only one conformer counts, so entropies and free energies of floppy molecules are rough. All the methods share these terms, and the spin–orbit shift.", "charges_and_bond_orders": "Intrinsic charges and spin populations come from the DFT code's own form of intrinsic atomic orbitals, and bond orders are Wiberg–Mayer indices in similar orbitals.", "spin_orbit_coupling": "Only degenerate radicals' first-order lowering is counted, from their PBE0 orbitals, or for a free atom from the DFT code's built-in PBE atom."}, "check_against_measurements": "This reaction counts as unchecked, as the check had too few cases like it. On 30 measured transition metals' bond enthalpies (nearly all to F, Cl or methyl, and none of them to Zr or Hf), ωB97M-V is off by a mean of 18 kJ/mol (4.8%), and passes the marks that were set beforehand.", "check_of_the_search": "Of 139 random reactions that were searched again, with 2.5 times the effort and other random starts, 0 of 263 species and 2 of 32 saddles came out over 4 kJ/mol lower. The largest fall in a barrier was 41 kJ/mol (13%). The reaction enthalpies moved by a mean of 0.1 kJ/mol (0.04%). That leaves out 1 whose repeat hadn't ended.", "doubts": ["Some of these results are doubtful; see the notes after them."], "products_less_reactants": {"enthalpy_at_298_K_kJ_per_mol": {"ωB97M-V": 256.0, "PBE0-D3(BJ)": 243.7, "r²SCAN-D4": 261.4, "ωB97M(2)": 264.2}, "agreement": "The 4 values agree on its sign. They span 21 kJ/mol, or 8% of ωB97M-V's.", "its_parts_kJ_per_mol": {"ωB97M-V electronic energy": 268.1, "spin–orbit shift": 0.0, "PBE0-D3(BJ) zero-point energy": -14.1, "heating to 298 K": 1.9}, "PBE0-D3(BJ)_entropy_at_298_K_J_per_mol_K": 228, "ωB97M-V_Gibbs_energy_at_1_bar_kJ_per_mol": {"298 K": 188, "500 K": 140, "700 K": 92}, "D3(BJ)_dispersion's_part_of_PBE0's_value_kJ_per_mol": 40.2}, "the_broken_bond_in_PBE0-D3(BJ)": {"ligand": "dmamp", "binds": "by 1 of its 2 possible donor atoms", "distances_Å": {"Fe–O": 1.828, "Fe–N": 4.315}, "sum_of_those_bonds'_orders": 0.63, "relaxed_force_constant_N_per_m": 279, "ligand's_intrinsic_charge_e": -0.6, "ligand's_Bader_charge_e": -0.63, "electronic_energy_to_part_the_unrelaxed_fragments_kJ_per_mol": 346, "their_relaxation_afterwards_kJ_per_mol": {"the rest": -61, "the ligand": -28}}, "ceilings_on_the_rate": {"method": "A rough ceiling, as no path was searched: the equilibrium constant, times the rate at which the two products would rejoin if every collision of hard spheres 5 Å across did so, and at most kT/h. A barrier to rejoining, a change of spin or the need to line up makes the real rate lower, perhaps by powers of ten. It's the forward rate alone, in the high-pressure limit, so a small molecule at a reactor's pressure can be far slower, and a surface far faster. The rates aren't checked against measurements, and an error of 10 kJ/mol changes one 8-fold at 300 °C. The methods share their entropies, whose error can be tenfold too, and isn't in the spread.", "200 °C": {"log10_of_the_rate_per_s": {"ωB97M-V": -6.5, "PBE0-D3(BJ)": -5.2, "r²SCAN-D4": -7.1, "ωB97M(2)": -7.4}, "spread_across_methods_in_powers_of_ten": 2.3, "in_ωB97M-V": {"set_by": "the products' parting", "ΔH_kJ_per_mol": 255, "log10_of_the_prefactor_of_exp(−ΔH/RT)_per_s": 21.6}}, "300 °C": {"log10_of_the_rate_per_s": {"ωB97M-V": -1.6, "PBE0-D3(BJ)": -0.4, "r²SCAN-D4": -2.1, "ωB97M(2)": -2.3}, "spread_across_methods_in_powers_of_ten": 1.9, "in_ωB97M-V": {"set_by": "the products' parting", "ΔH_kJ_per_mol": 254, "log10_of_the_prefactor_of_exp(−ΔH/RT)_per_s": 21.6}}, "400 °C": {"log10_of_the_rate_per_s": {"ωB97M-V": 1.9, "PBE0-D3(BJ)": 2.9, "r²SCAN-D4": 1.5, "ωB97M(2)": 1.3}, "spread_across_methods_in_powers_of_ten": 1.6, "in_ωB97M-V": {"set_by": "the products' parting", "ΔH_kJ_per_mol": 253, "log10_of_the_prefactor_of_exp(−ΔH/RT)_per_s": 21.5}}}, "species": [{"species": "Fe(dmamp)3", "name": "tris(1-dimethylamino-2-methyl-2-propoxo)iron", "formula": "C18H42FeN3O3", "spin": "sextet", "⟨S²⟩_in_ωB97M-V": 8.76, "spins_tried": ["doublet", "quartet", "sextet"], "electronic_energies_of_other_low_spins_over_this_one_kJ_per_mol": {"quartet": {"ωB97M-V": 54.4, "PBE0-D3(BJ)": 61.0, "r²SCAN-D4": 45.3, "ωB97M(2)": 28.8}}, "starts_relaxed": {"by the learned potential": 82, "by DFT, until clearly higher": 9}, "in_PBE0-D3(BJ)": {"bonds_to_the_centre": [{"ligand": "dmamp", "count": 1, "binds": "by 1 of its 2 possible donor atoms", "distances_Å": {"Fe–O": 1.828, "Fe–N": 4.315}, "sum_of_those_bonds'_orders": 0.63, "relaxed_force_constant_N_per_m": 279, "ligand's_intrinsic_charge_e": -0.6}, {"ligand": "dmamp", "count": 1, "binds": "by 2 of its 2 possible donor atoms", "distances_Å": {"Fe–O": 1.885, "Fe–N": 2.21}, "sum_of_those_bonds'_orders": 0.74, "ligand's_intrinsic_charge_e": -0.56}, {"ligand": "dmamp", "count": 1, "binds": "by 2 of its 2 possible donor atoms", "distances_Å": {"Fe–O": 1.874, "Fe–N": 2.244}, "sum_of_those_bonds'_orders": 0.75, "ligand's_intrinsic_charge_e": -0.55}], "angles_degrees": {"N–Fe–N": [152], "N–Fe–O": [79, 81, 87, 91, 102, 105], "O–Fe–O": [111, 117, 132]}, "centre's_charge_e": {"intrinsic": 1.7, "Bader": 1.8}, "centre's_intrinsic_spin_population": 4.13, "dipole_moment_D": 0.33, "highest_filled_level_eV": -5.92, "orbital_gap_eV": 4.69, "zero_point_energy_kJ_per_mol": 1577.6, "entropy_at_298_K_J_per_mol_K": 818, "strongest_harmonic_infrared_bands_[cm⁻¹,km/mol]": [[636, 123], [1185, 129], [1237, 197], [2936, 233], [3006, 310]], "atoms_Å": "Fe 0.000 0.000 0.000; O 1.533 0.297 -0.950; C 2.437 1.295 -1.313; C 3.685 1.178 -0.442; C 1.830 2.681 -1.139; C 2.860 1.038 -2.768; N 1.792 1.172 -3.746; C 1.853 2.417 -4.476; C 1.723 0.052 -4.655; H 4.099 0.169 -0.508; H 4.455 1.892 -0.744; H 3.431 1.380 0.601; H 1.503 2.813 -0.108; H 0.957 2.803 -1.778; H 2.554 3.464 -1.379; H 3.704 1.696 -3.025; H 3.240 0.014 -2.795; H 0.970 2.519 -5.111; H 2.745 2.484 -5.124; H 1.872 3.262 -3.790; H 1.633 -0.878 -4.095; H 2.608 -0.025 -5.312; H 0.843 0.150 -5.296; O -0.593 -1.774 -0.240; C -0.984 -2.171 -1.515; C -2.188 -3.104 -1.410; C 0.166 -2.915 -2.191; C -1.311 -0.914 -2.373; N -1.561 0.266 -1.543; C -2.855 0.223 -0.871; C -1.449 1.487 -2.332; H -1.926 -3.957 -0.781; H -3.046 -2.605 -0.960; H -2.487 -3.479 -2.392; H 1.058 -2.287 -2.174; H -0.070 -3.173 -3.228; H 0.381 -3.837 -1.647; H -0.445 -0.668 -2.987; H -2.161 -1.097 -3.045; H -2.965 1.120 -0.265; H -3.671 0.167 -1.604; H -2.899 -0.643 -0.214; H -1.533 2.347 -1.667; H -2.246 1.542 -3.086; H -0.478 1.502 -2.828; O -0.680 1.431 1.002; C -0.417 1.600 2.356; C -1.702 1.403 3.163; C 0.081 3.022 2.612; C 0.723 0.636 2.765; N 0.675 -0.638 2.043; C -0.270 -1.585 2.630; C 1.990 -1.267 1.981; H -2.191 0.460 2.924; H -2.401 2.203 2.912; H -1.515 1.437 4.240; H -0.688 3.737 2.315; H 0.312 3.183 3.668; H 0.979 3.223 2.026; H 1.664 1.113 2.483; H 0.748 0.470 3.851; H -0.258 -2.500 2.044; H -0.001 -1.798 3.673; H -1.279 -1.187 2.599; H 2.349 -1.539 2.983; H 1.919 -2.168 1.372; H 2.702 -0.592 1.513"}}, {"species": "Fe(dmamp)2", "name": "bis(1-dimethylamino-2-methyl-2-propoxo)iron", "formula": "C12H28FeN2O2", "spin": "quintet", "⟨S²⟩_in_ωB97M-V": 6.016, "spins_tried": ["singlet", "triplet", "quintet"], "electronic_energies_of_other_low_spins_over_this_one_kJ_per_mol": {"triplet": {"ωB97M-V": 12.9, "PBE0-D3(BJ)": 31.9, "r²SCAN-D4": 5.2, "ωB97M(2)": -18.3}, "broken-symmetry singlet (a mixture of spins, with ⟨S²⟩ = 0.89 in ωB97M-V)": {"ωB97M-V": 64.3, "PBE0-D3(BJ)": 80.1, "r²SCAN-D4": 41.1, "ωB97M(2)": 24.1}}, "starts_relaxed": {"by the learned potential": 74, "by DFT, until clearly higher": 7}, "in_PBE0-D3(BJ)": {"bonds_to_the_centre": [{"ligand": "dmamp", "count": 2, "binds": "by 2 of its 2 possible donor atoms", "distances_Å": {"Fe–O": 1.871, "Fe–N": 2.221}, "sum_of_those_bonds'_orders": 0.68, "ligand's_intrinsic_charge_e": -0.62}], "angles_degrees": {"N–Fe–N": [130], "N–Fe–O": [84, 100], "O–Fe–O": [170]}, "centre's_charge_e": {"intrinsic": 1.24, "Bader": 1.32}, "centre's_intrinsic_spin_population": 3.68, "dipole_moment_D": 2.4, "highest_filled_level_eV": -5.04, "orbital_gap_eV": 4.72, "zero_point_energy_kJ_per_mol": 1049.4, "entropy_at_298_K_J_per_mol_K": 635, "strongest_harmonic_infrared_bands_[cm⁻¹,km/mol]": [[649, 157], [1234, 160], [3006, 178], [3040, 124], [3119, 144]], "atoms_Å": "Fe 0.000 0.000 0.000; O 0.623 1.722 -0.384; C 1.789 2.132 0.248; C 1.786 3.652 0.387; C 3.007 1.721 -0.583; C 1.816 1.546 1.682; N 1.366 0.150 1.745; C 2.454 -0.814 1.603; C 0.642 -0.136 2.976; H 1.766 4.107 -0.604; H 2.670 4.017 0.919; H 0.894 3.975 0.928; H 3.951 1.935 -0.074; H 2.991 2.269 -1.526; H 2.973 0.660 -0.832; H 2.802 1.660 2.153; H 1.104 2.131 2.267; H 3.025 -0.617 0.701; H 2.033 -1.818 1.535; H 3.136 -0.766 2.463; H -0.188 0.561 3.086; H 0.242 -1.149 2.926; H 1.292 -0.050 3.859; O -0.482 -1.805 0.114; C -1.765 -2.146 -0.292; C -1.777 -2.442 -1.794; C -2.220 -3.398 0.453; C -2.737 -1.006 0.102; N -2.190 0.334 -0.148; C -2.520 0.854 -1.471; C -2.622 1.297 0.856; H -1.176 -3.333 -1.983; H -2.786 -2.617 -2.176; H -1.322 -1.627 -2.359; H -1.559 -4.229 0.204; H -3.245 -3.680 0.194; H -2.164 -3.230 1.531; H -3.720 -1.121 -0.375; H -2.885 -1.087 1.181; H -1.981 1.788 -1.631; H -2.226 0.149 -2.244; H -3.600 1.038 -1.564; H -3.708 1.466 0.815; H -2.108 2.243 0.686; H -2.364 0.934 1.850"}}, {"species": "dmamp", "name": "1-dimethylamino-2-methyl-2-propoxyl radical", "formula": "C6H14NO", "smiles": "CN(C)CC(C)(C)[O]", "spin": "doublet", "⟨S²⟩_in_ωB97M-V": 0.758}], "notes_on_the_results": {"doubts": ["The methods disagree on the spin of Fe(dmamp)2: the triplet is lower in ωB97M(2). Every value is for the quintet."]}, "run_times": ["search over shapes, conformers and spins, with the learned potential OrbMol-v2, 3 runs (22 to 67 atoms): 70 to 1,222 s each on 4 vCPUs (AMD EPYC, Intel Xeon).", "PBE0-D3(BJ) relaxations and vibrations, in the DFT code (67 atoms): 19,431 s on 32 vCPUs (Intel Xeon).", "single points in four functionals, with PBE0's charges and bond orders, in the DFT code, 2 runs (67 atoms): 1,103 to 1,406 s each on 32 vCPUs (AMD EPYC, Intel Xeon).", "PBE0-D3(BJ) relaxations and vibrations, in the DFT code (45 atoms): 21,388 s on 16 vCPUs (AMD EPYC).", "single points in four functionals, with PBE0's charges and bond orders, in the DFT code, 3 runs (45 atoms): 1,092 to 2,010 s each on 16 vCPUs (AMD EPYC).", "PBE0-D3(BJ) relaxations and vibrations, in the DFT code (22 atoms): 129 s on 8 vCPUs (AMD EPYC).", "single points in four functionals, with PBE0's charges and bond orders, in the DFT code (22 atoms): 93 s on 8 vCPUs (AMD EPYC).", "PBE0-D3(BJ) single points of the two unrelaxed fragments, in the DFT code (45 atoms): 174 s on 16 vCPUs (Intel Xeon)."]}